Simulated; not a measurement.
{"formula": "TlBaUBr6", "space_group": "P-31c", "property": "magnetic ground state among collinear orders", "method": {"name": "r²SCAN+U (U = 1 eV on uranium)", "program": "dft", "known_error": "On oxides and halides of Ce and uranium we have tested it on only two measured magnets, which are too few to give its error."}, "notes": ["The moments are spins alone, and a site's is that within a sphere whose radius is about 0.4 of its atom's shortest bond.", "The values with spin–orbit coupling rest on a further run, with no atom moved and the spins started along c. All the others leave it out. A small change in an actinide's spin doesn't show that the coupling matters little.", "The moments on uranium are the spins alone, without the orbital moment, which opposes the spin and is usually as large or larger. The real moments on uranium, and their order, may be quite different, or they may vanish.", "In our tests on UO₂, CeO₂ and CeF₃, the gap in r²SCAN+U was about 1 to 3 eV too narrow (against the measured gaps in Chen and Kaltsoyannis, J. Phys. Chem. C 126, 11426, 2022; Lukens et al., Chemical Science, 2023; and Itoh et al., Journal of Luminescence, 2009).", "With spin–orbit coupling a gap in r²SCAN+U is usually too narrow, so it needn't be nearer the real one than the gap without."], "caution": "Some of these results are doubtful; see the notes after them.", "structure": {"cell": {"a": 8.076, "c": 13.398}, "sites": [["Tl", "2b", 0, 0, 0], ["Ba", "2c", "1/3", "2/3", 0.25], ["U", "2d", "2/3", "1/3", 0.25], ["Br", "12i", 0.0282, 0.3719, 0.627]], "relaxed_in": "r²SCAN+U (U = 1 eV on uranium)", "starting_structure": "a calculated one from the Alexandria database"}, "values": {"magnetic_order": "ferromagnetic", "kind_of_order_is_decided_in_this_method": false, "net_moment_μB_per_formula_unit": 3.0, "magnetisation_T": 0.092, "site_moments_μB": {"U": 2.79}, "with_spin_orbit": {"sizes_of_spin_moments_μB": {"U": 2.68}, "net_spin_moment_μB_per_formula_unit": 2.9}, "without_it_on_the_same_k_points": {"sizes_of_spin_moments_μB": {"U": 2.79}, "net_spin_moment_μB_per_formula_unit": 3.0}}, "ground_state": {"method": "r²SCAN+U", "program": "dft", "energy_above_hull_meV_per_atom": 64}, "notes_on_the_results": {"notes": ["The magnetic order is undecided, since the lowest states are too close to rank with confidence. One of them has opposed spins and no net moment, and the values are for another. The spins lie 8.1 Å or more apart and hardly couple, so they would be paramagnetic at all but the lowest temperatures.", "This is the lowest state found from seven collinear starts. The gap depends on the order: in r²SCAN+U and on the same k-points, another state, with opposed spins and no net moment, has a gap that is 0.09 eV wider.", "The electrons with a U may settle in several states, and this is the lowest that a search found in this cell. A run that starts from free atoms' orbitals, with high parallel spins, ends instead in a metal. That lies 81 meV per atom above the lowest state that a search of the orbitals finds, with both on a starting guess that a learned potential had relaxed and DFT hadn't."]}}